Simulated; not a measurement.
{"formula": "CaNb2O4", "space_group": "Pbcm", "property": "self-trapping of a carrier as a small polaron", "of": {"carrier": "electron"}, "method": {"name": "r²SCAN supercell at one k-point, searched from several distortions in PBEsol, with the carrier's self-interaction avoided by taking its energy from an orbital of the distorted, neutral cell and its forces from a run with a twentieth of it", "program": "VASP 6.6.1, with our DFT code for the permittivities", "known_error": "In 34 cases in oxides and halides, of which only three were free holes, it agreed with measurement on whether a carrier traps itself."}, "notes": ["A starting distortion around a single atom was calculated for Nb and Ca, and for no other element.", "Only a few of the crystal's bonds and sites were distorted, so a trap elsewhere isn't ruled out.", "The remaining notes are on the crystal's structure and ground state.", "The gap in r²SCAN is typically 20 to 30% too narrow, by our tests."], "structure": {"cell": {"a": 5.058, "b": 11.898, "c": 5.844}, "sites": [["Ca", "4d", 0.1915, 0.0037, 0.25], ["Nb", "4c", 0.3439, 0.25, 0], ["Nb", "4d", 0.1597, 0.7464, 0.25], ["O", "4d", 0.4861, 0.8565, 0.25], ["O", "4d", 0.4941, 0.6402, 0.25], ["O", "8e", 0.0074, 0.1379, 0.5043]], "relaxed_in": "r²SCAN", "starting_structure": "a measured one from the Crystallography Open Database"}, "values": {"trapping_energy_eV": 0.0}, "ground_state": {"method": "r²SCAN", "program": "our DFT code", "energy_above_hull_meV_per_atom": 0, "magnetic_order": "none"}, "notes_on_the_results": {"notes": ["The supercell has 112 atoms, and its images lie 11.7 Å apart. In that cell, at one mean-value k-point, away from Γ, VASP relaxed five starting distortions with PBEsol, in which none bound the electron, and then the likeliest of them with r²SCAN. In r²SCAN, at that k-point, the undistorted cell's lowest empty orbital is 70% on Nb, 24% on O and 6% on Ca, counting only what lies within spheres about the atoms, which would miss much of it if it is s-like.", "No self-trapped electron was found. From the likeliest starting structure it spread too far to count as localised in both functionals, even when the forces that it exerts on the atoms were artificially increased. So the trapping energy is given as 0. A large polaron, wider than the cell, isn't ruled out."]}, "run_times": {"this_property": ["Our DFT code, r²SCAN single point (28 atoms, 24 k-points): 13 s on 4 vCPUs (AMD EPYC).", "Our DFT code, r²SCAN DFPT Γ-point phonons, permittivity and Born charges with their ground state (28 atoms, 48 k-points, further k-points of its own for the field's response): 2.2 min on 16 vCPUs (AMD EPYC).", "pydefect, finite-size charge corrections, 4 runs: 3 to 4 s each on 4 vCPUs (AMD EPYC), summing to 14 s."]}}